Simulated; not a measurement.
{"formula": "Na2CO3·10H2O", "space_group": "Cc", "property": "orbital make-up of the electronic states", "method": {"name": "r²SCAN+rVV10, with Löwdin's projections of the states", "program": "our DFT code", "known_error": "In our tests on 61 crystals, our DFT code and VASP agreed within 0.05 eV on a centre and 1 point on a share nine times in ten, but another choice of orbitals often changes a share by 10 to 60% of itself, and typically moves a centre by 0.1 eV, or by 0.3 for an early metal's d and 0.7 for a metal's p."}, "notes": ["Our DFT code projects the states on free atoms' orbitals, made orthogonal by Löwdin's method, and our own script averages over energy, so counts and shares are approximate.", "A shell's centre is the mean energy of the middle 80% of its filled states, over all its element's atoms, and its marks are the means around their 10% and 90% points. Its count includes its share of the bonds, so a formally empty shell has one too.", "What a shell has below the lowest energy that is counted, as in the 2s bands of N, O and F, is left out, so its count can be short.", "Energies are from the valence-band top, and states are counted down to −12 eV. A shell may have gaps between its marks, so its centre is a mean and needn't be a level. Weight in a distant band can pull a mark far out, and the centre too.", "The shares of the highest filled and the lowest empty state are means over any states that are degenerate with them. Those within 0.3 eV can differ, since a flatter band nearby can outweigh that state.", "The remaining notes are on the crystal's structure and ground state.", "In a crystal of molecules, the gap in r²SCAN+rVV10 was typically 35 to 45% narrower than by G₀W₀ in our tests."], "caution": "Some of these results are doubtful; see the notes after them.", "structure": {"cell": {"a": 12.494, "b": 8.621, "c": 12.451, "beta": 115.05}, "sites": [["Na", "4a", -0.0016, 0.0373, -0.0029], ["Na", "4a", 0.2347, 0.4618, 0.7462], ["H", "4a", 0.0034, 0.4613, 0.2562], ["H", "4a", 0.0283, 0.2045, 0.6569], ["H", "4a", 0.0524, 0.369, 0.9349], ["H", "4a", 0.0518, 0.2545, 0.1898], ["H", "4a", 0.0995, 0.3828, 0.4968], ["H", "4a", 0.1373, 0.1149, 0.2427], ["H", "4a", 0.1356, 0.2331, 0.8526], ["H", "4a", 0.1588, 0.2836, 0.0344], ["H", "4a", 0.1839, 0.2442, 0.5619], ["H", "4a", 0.1966, 0.1226, 0.7964], ["H", "4a", 0.2461, 0.0125, 0.6517], ["H", "4a", 0.2546, 0.0187, 0.5303], ["H", "4a", 0.2614, 0.3706, 0.4704], ["H", "4a", 0.3022, 0.2237, 0.2131], ["H", "4a", 0.2917, 0.2627, 0.3874], ["H", "4a", 0.3483, 0.3262, 0.1375], ["H", "4a", 0.429, 0.2146, 0.0468], ["H", "4a", 0.4465, 0.2677, 0.851], ["H", "4a", 0.4732, 0.385, 0.7732], ["H", "4a", 0.4757, 0.0186, 0.6212], ["C", "4a", 0.3754, 0.0066, 0.8906], ["O", "4a", 0.0375, 0.4502, 0.1984], ["O", "4a", 0.0554, 0.1399, 0.1913], ["O", "4a", 0.0884, 0.2669, 0.9588], ["O", "4a", 0.1578, 0.2226, 0.7853], ["O", "4a", 0.1804, 0.3582, 0.5538], ["O", "4a", 0.2035, 0.0468, 0.5696], ["O", "4a", 0.2838, 0.3162, 0.1633], ["O", "4a", 0.2906, 0.061, 0.3028], ["O", "4a", 0.3016, 0.3682, 0.4171], ["O", "4a", 0.3643, 0.0348, 0.9862], ["O", "4a", 0.4335, 0.3757, 0.8264], ["O", "4a", 0.4546, 0.3156, 0.0857], ["O", "4a", 0.47, 0.0471, 0.8803]], "relaxed_in": "r²SCAN+rVV10", "starting_structure": "a measured one from the Crystallography Open Database"}, "values": {"filled_shells": {"H 1s": {"electrons_per_atom": 0.4, "centre_eV": -6.77, "lower_mark_eV": -7.9, "upper_mark_eV": -3.9}, "C 2p": {"electrons_per_atom": 1.4, "centre_eV": -5.69, "lower_mark_eV": -7.6, "upper_mark_eV": -4.3}, "O 2p": {"electrons_per_atom": 5.0, "centre_eV": -3.43, "lower_mark_eV": -7.3, "upper_mark_eV": -1.2}}, "shares_within_0.3_eV_of_the_valence_band_top_percent": {"O 2p": 98, "H 1s": 1, "the rest": 1}, "shares_within_0.3_eV_of_the_conduction_band_bottom_percent": {"H 1s": 36, "O 2p": 3, "the rest": 61}, "shares_of_the_highest_filled_state_percent": {"O 2p": 99, "H 1s": 1, "the rest": 1}, "shares_of_the_lowest_empty_state_percent": {"H 1s": 35, "O 2p": 1, "the rest": 63}}, "ground_state": {"method": "r²SCAN+rVV10", "program": "our DFT code", "energy_above_hull_meV_per_atom": 0, "magnetic_order": "none"}, "notes_on_the_results": {"notes": ["The rest of the states lies in shells that aren't named, such as most elements' outer s, or in no orbital, as between the atoms. At the conduction-band bottom it is so large that the named shells are a poor description. Most metals' empty p shells aren't projected on, so their neighbours' counts and shares take in part of that weight."]}, "run_times": {"this_property": ["Our DFT code, r²SCAN+rVV10 single point with density of states (72 atoms, 4×4×4 k-mesh, 9×9×9 k-mesh for the density of states): 5.0 min on 16 vCPUs (AMD EPYC)."]}}